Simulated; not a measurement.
{"formula": "Hf4PdZn", "space_group": "Cmmm", "property": "orbital make-up of the electronic states", "method": {"name": "r²SCAN, with Löwdin's projections of the states", "program": "our DFT code", "known_error": "In our tests on 61 crystals, our DFT code and VASP agreed within 0.05 eV on a centre and 1 point on a share nine times in ten, but another choice of orbitals often changes a share by 10 to 60% of itself, and typically moves a centre by 0.1 eV, or by 0.3 for an early metal's d and 0.7 for a metal's p."}, "notes": ["Our DFT code projects the states on free atoms' orbitals, made orthogonal by Löwdin's method, and our own script averages over energy, so counts and shares are approximate.", "A shell's centre is the mean energy of the middle 80% of its filled states, over all its element's atoms, and its marks are the means around their 10% and 90% points. Its count includes its share of the bonds, so a formally empty shell has one too.", "In our tests against measurement (in arXiv:1505.05245 and arXiv:2007.11150), r²SCAN put the d states of Zn and Cd 1.6 to 3.2 eV too high.", "Energies are from the Fermi level, and states are counted down to −12 eV, or −17 for Hf 5d and Zn 3d. A shell may have gaps between its marks, so its centre is a mean and needn't be a level. Weight in a distant band can pull a mark far out, and the centre too.", "Densities of states are of both spins, and are converged to about 5%, except beside narrow peaks and in dips. Those at the Fermi level are averaged over about 0.1 eV, so beside a steep edge they take in its tail.", "The rest of the states lies in shells that aren't named, such as most elements' outer s, or in no orbital, as between the atoms. Most metals' empty p shells aren't projected on, so their neighbours' counts and shares take in part of that weight.", "These states are calculated without spin–orbit coupling, which would split Hf 5d."], "values": {"filled_shells": {"Hf 5d": {"electrons_per_atom": 3.1, "centre_eV": -1.9, "lower_mark_eV": -4.5, "upper_mark_eV": -0.6}, "Pd 4d": {"electrons_per_atom": 9.2, "centre_eV": -3.76, "lower_mark_eV": -4.5, "upper_mark_eV": -2.1}, "Zn 3d": {"electrons_per_atom": 9.9, "centre_eV": -7.52, "lower_mark_eV": -7.6, "upper_mark_eV": -7.5}}, "states_at_the_fermi_level_per_eV_per_atom": 0.38, "mean_states_per_eV_per_atom_in_ranges_from_the_fermi_level": {"−1.5 to 0 eV": 0.84, "−0.3 to 0 eV": 0.35, "0 to 0.3 eV": 0.47, "0 to 1.5 eV": 0.72}, "shares_at_the_fermi_level_percent": {"Hf 5d": 61, "Pd 4d": 5, "the rest": 35}, "states_at_the_fermi_level_per_eV_per_atom_of_its_element": {"Hf 5d": 0.35, "Pd 4d": 0.1, "Zn 3d": 0.008}}, "structure": {"cell": {"a": 4.503, "b": 11.495, "c": 4.505}, "sites": [["Hf", "4i", 0, 0.3407, 0], ["Hf", "4j", 0, 0.1597, 0.5], ["Pd", "2a", 0, 0, 0], ["Zn", "2c", 0.5, 0, 0.5]], "relaxed_in": "r²SCAN", "starting_structure": "a guess, made by putting other elements into another crystal's structure, and relaxing or resizing it with learned potentials"}, "ground_state": {"method": "r²SCAN", "program": "our DFT code", "energy_above_hull_meV_per_atom": 0, "magnetic_order": "none"}, "notes_on_the_results": {"notes": ["Within 1.5 eV of the Fermi level the density of states, per eV and atom and averaged over about 0.1 eV, is highest (1.42) at −0.95 eV. It stays above half of that from −1.93 to −0.58 eV, which reaches beyond those 1.5 eV. Within 1.5 eV of the Fermi level it is lowest (0.30) at −0.10 eV."]}, "run_times": {"this_property": ["Our DFT code, r²SCAN single point with density of states (6 atoms, 648 k-points, 3,840-point k-mesh for the density of states): 25 s on 16 vCPUs (AMD EPYC)."]}}